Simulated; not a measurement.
{"formula": "MgCoNi", "space_group": "Amm2", "property": "Bader charges", "method": {"name": "r²SCAN, with Bader's analysis of the density", "program": "our DFT code", "known_error": "In our tests on over 100 crystals, our DFT code's and VASP's mean charges of an element differed by 0.01 e in the median, and by about 0.3 e at most, in perchlorates, where our DFT code's match a calculation with all the electrons."}, "notes": ["Sites are numbered by element in the order of the structure's list, and are given only where an element's atoms differ by 0.05 e or more.", "A Bader charge is not an oxidation state: in a salt it's usually smaller, and in an alloy it also counts how the atoms share the space.", "Our own script averages the atoms' charges, and gives any maximum of the density on a bond between two like atoms of a non-metal or metalloid to those atoms.", "Electrons between the atoms, as in an electride, count as an atom's unless the density has a maximum there.", "The remaining notes are on the crystal's structure and ground state.", "r²SCAN puts the magnetic metals Cr, Fe and Co too low in energy beside many of their compounds, so one that has been made can seem unstable, most of all where that element is among its competing phases.", "r²SCAN can give a metal moments that are too large, or that the real one lacks, and can choose the wrong order."], "values": {"mean_charges_e": {"Mg": 1.58, "Co": -0.66, "Ni": -0.92}, "charges_of_unlike_sites_e": {"Co1": -0.59, "Co2": -0.73, "Ni1": -0.98, "Ni2": -0.94, "Ni3": -0.89}, "mean_basin_volumes_Å3": {"Mg": 5.6, "Co": 16.4, "Ni": 17.1}}, "structure": {"cell": {"a": 7.687, "b": 4.777, "c": 8.511}, "sites": [["Mg", "4c", 0.1888, 0, 0], ["Mg", "4c", 0.3156, 0, 0.3333], ["Co", "4c", 0.2465, 0, 0.6709], ["Co", "4d", 0, 0.2419, 0.2461], ["Ni", "2a", 0, 0, 0.491], ["Ni", "2b", 0.5, 0, 0.8375], ["Ni", "4e", 0.5, 0.2466, 0.0827]], "relaxed_in": "r²SCAN", "starting_structure": "a calculated one from the Materials Project"}, "ground_state": {"method": "r²SCAN", "program": "our DFT code", "energy_above_hull_meV_per_atom": 27, "magnetic_order": "ferromagnetic"}, "run_times": {"this_property": ["Our DFT code, r²SCAN single point with Bader charges (12 atoms, 648 k-points, spin-polarised): 1.8 min on 16 vCPUs (AMD EPYC)."]}}